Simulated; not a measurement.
{"formula": "Sb5Se", "space_group": "Imm2", "property": "relaxed structure and formation energy", "method": {"name": "r²SCAN+rVV10", "program": "dft", "known_error": "On compounds with a large volume per atom in our tests, it missed measured formation enthalpies by 0.06 eV per atom and volumes by 1.7% on average. Its competing phases and elements may have used one too. Put on one zero, their energies agreed within 0.13 meV per atom in nine of ten, but about one magnetic run in fifty ended in another state."}, "notes": ["The values with spin–orbit coupling rest on a further run, with no atom moved. All the others leave it out.", "The hull is built from a list of measured and predicted phases of these elements, in the same method. Most of those were relaxed by a learned potential and then loosely by DFT, which in a few left the potential's cell as it was.", "The states at the Fermi level are averaged over about 0.1 eV.", "A label such as Sb1 counts that element's sites, in the structure's order.", "The formation energy is relative to rhombohedral Sb and trigonal Se.", "Our list of phases has no other structure of this formula, so none was compared."], "values": {"formation_energy_eV_per_atom": 0.015, "energy_above_hull_meV_per_atom": 96, "cohesive_energy_eV_per_atom": 2.76, "band_gap_eV": 0.0, "states_at_fermi_level_per_eV_per_atom": 0.5, "unenhanced_sommerfeld_coefficient_mJ_per_K2_per_mol_of_atoms": 1.17, "density_g_per_cm3": 6.56, "volume_Å3_per_atom": 29.0, "magnetic_order": "none", "formation_energy_with_spin_orbit_eV_per_atom": 0.015, "band_gap_with_spin_orbit_eV": 0.0, "states_at_fermi_level_with_spin_orbit_per_eV_per_atom": 0.49, "dimensions_of_bonding": 3, "is_polar": true, "nearest_neighbours_Å": {"Sb–Se": 2.6, "Sb–Sb": 2.91}, "neighbours": {"Sb1": "1 Se at 2.60 Å and 4 Sb at 3.13 Å", "Sb2": "4 Sb (1 at 2.91, 2 at 3.00 and 1 at 3.21 Å) and 2 Se at 3.14 Å", "Sb3": "6 Sb at 2.91 to 3.21 Å [octahedron, uneven bonds, angles 85 to 95°]", "Se": "5 Sb (1 at 2.60 and 4 at 3.14 Å) [SeSb₅ square pyramid]"}, "lowest_mixture_of_other_formulas": [{"formula": "Sb", "share_of_atoms": 0.722}, {"formula": "Sb2Se3", "space_group": "Pnma", "share_of_atoms": 0.278, "formation_energy_eV_per_atom": -0.289, "structure_is_from": "the Materials Project"}], "energy_above_that_mixture_meV_per_atom": 96}, "structure": {"cell": {"a": 4.281, "b": 13.289, "c": 6.116}, "sites": [["Sb", "2a", 0, 0, 0], ["Sb", "4d", 0, 0.3287, 0.018], ["Sb", "4d", 0, 0.3294, 0.5431], ["Se", "2a", 0, 0, 0.5748]], "relaxed_in": "r²SCAN+rVV10", "before_relaxation": {"source": "a calculated one from the Alexandria database", "space_group": "Cm", "cell": {"a": 14.421, "b": 4.306, "c": 6.216, "beta": 114.15}, "sites": [["Sb", "2a", 0, 0, 0], ["Sb", "2a", 0.0026, 0, 0.5321], ["Sb", "2a", 0.3329, 0, 0.8702], ["Sb", "2a", 0.3421, 0, 0.3482], ["Sb", "2a", 0.6663, 0, 0.1963], ["Se", "2a", 0.6731, 0, 0.6887]]}}, "notes_on_the_results": {"notes": ["DFT reaches this structure both by itself and after a learned potential has taken the relaxation's first steps. No distortion of lower symmetry was looked for, except any that an order of spins or orbitals brings, so the crystal may be unstable against one.", "The crystal's relaxation began in space group Cm with 6 atoms in the primitive cell, and ended within 0.03 Å of the higher symmetry of space group Imm2.", "No moments survive from a start with parallel spins."]}, "run_times": {"relaxation_and_ground_state": ["The learned potential PET-MAD, first guess at the structure, which DFT may not use (6 atoms): 13 s on 4 vCPUs (AMD EPYC).", "r²SCAN+rVV10 single point, 4 runs (6 atoms): from 10 s (200 k-points, light settings) to 26 s (200 k-points, spin-polarised, light settings) on 4 vCPUs, summing to 64 s.", "r²SCAN+rVV10 relaxation, 4 runs (6 atoms): from 20 s (100 k-points, 7 steps) to 66 s (243 k-points, 15 steps) on 4 vCPUs, summing to 2.5 min.", "r²SCAN+rVV10 relaxation (6 atoms, 512 k-points, 9 steps): 5 s on one H100 GPU.", "r²SCAN+rVV10 single point with band energies (6 atoms, 243 k-points, bands at 338 k-points): 46 s on 4 vCPUs (AMD EPYC).", "r²SCAN+rVV10 single point with density of states (6 atoms, 135 k-points, 1,080-point k-mesh for the density of states): 17 s on 4 vCPUs (AMD EPYC 9R45).", "r²SCAN+rVV10+SOC single point with density of states (6 atoms, 135 k-points, 1,080-point k-mesh for the density of states): 4 s on one H100 GPU.", "Together these used 19 vCPU-minutes and 9 s of an H100."]}}